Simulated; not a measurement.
{"formula": "Pb4Zr3TiO12", "space_group": "P1", "property": "point defect", "of": {"defect": "Al on Zr's site", "site": ["Zr", "1a", 0.1369, 0.6946, 0.3721]}, "method": {"name": "r²SCAN supercell at one k-point, searched from several starting structures in PBEsol, corrected for its size, and set against HSE06's band edges", "program": "VASP 6.6.1, with our DFT code for the band edges and the permittivity, and pydefect 0.10.1 for the correction", "known_error": "Twenty-four acceptors' levels were 0.26 eV from measured ones on average, and mostly too deep; formation energies were 0.5 eV off for Schottky and Frenkel pairs, nearly all in halides, and a like calculation of neutral oxygen vacancies was 0.8 eV off."}, "notes": ["This Al has no valence electron left to give once the defect's charge is −1, so at +3 the further holes are on the host's atoms. Only the nearest neighbours are listed, so longer bonds may be left out. In such a compound of Pb and Ti, HSE06's gap may be too wide as well as too narrow, and the levels' depths err with it. The edges' error also passes into the formation energies of charged states, and of those with a shallow or localised carrier.", "The remaining notes are on the crystal's structure and ground state.", "In a wide-gap oxide of Ti, V, Nb, Ta, Mo or W, the gap in r²SCAN is typically 0 to 15% below the measured edge of absorption, by our tests.", "With spin–orbit coupling a gap in r²SCAN is usually too narrow, so it needn't be nearer the real one than the gap without."], "caution": "Some of these results are doubtful; see the notes after them.", "values": {"host_band_gap_eV": 3.97, "stable_charges": [3, -1], "further_charges_may_be_stable": true, "transition_levels": [{"charges": "+3/-1", "above_valence_band_eV": 0.54, "below_conduction_band_eV": 3.44}], "formation_energy_with_fermi_level_at_valence_band_top_eV": {"+3": -0.19, "+2": 0.38, "+1": 0.91, "-1": 1.95}, "formation_energy_with_fermi_level_in_mid_gap_eV": -0.03, "growth_for_these_energies": {"favours_the_defect": "most", "chemical_potentials_from_elements_at_0_K_eV": {"Al": -6.62, "Zr": -9.03}, "in_equilibrium_with": ["the phases into which the crystal would decompose, in its place", "O₂ gas at 1000 K and 1 bar", "solid ZrO₂ from the Materials Project", "solid Al₂O₃ from the Materials Project"]}}, "structure": {"cell": {"a": 5.81, "b": 5.876, "c": 10.075, "alpha": 73.4, "beta": 90.15, "gamma": 60.12}, "sites": [["Pb", "1a", 0, 0, 0], ["Pb", "1a", 0.2376, 0.5019, 0.7444], ["Pb", "1a", 0.4798, 0.0087, 0.476], ["Pb", "1a", 0.7277, 0.5178, 0.2364], ["Zr", "1a", 0.1369, 0.6946, 0.3721], ["Zr", "1a", 0.6442, 0.6903, 0.8777], ["Zr", "1a", 0.892, 0.1885, 0.6255], ["Ti", "1a", 0.3901, 0.1994, 0.1219], ["O", "1a", 0.0122, 0.8871, 0.5159], ["O", "1a", 0.0321, 0.3847, 0.0228], ["O", "1a", 0.0361, 0.3901, 0.4848], ["O", "1a", 0.2971, 0.8864, 0.7402], ["O", "1a", 0.3059, 0.9024, 0.2602], ["O", "1a", 0.3111, 0.3876, 0.2541], ["O", "1a", 0.5038, 0.9061, 0.0148], ["O", "1a", 0.5144, 0.39, 0.5116], ["O", "1a", 0.5263, 0.3901, -0.0004], ["O", "1a", 0.7748, 0.9036, 0.2382], ["O", "1a", 0.8227, 0.8853, 0.7706], ["O", "1a", 0.82, 0.3858, 0.7708]], "relaxed_in": "r²SCAN", "starting_structure": "a calculated one from the Materials Project"}, "ground_state": {"method": "r²SCAN", "program": "our DFT code", "energy_above_hull_meV_per_atom": 35, "magnetic_order": "none"}, "notes_on_the_results": {"notes": ["Charges from +3 to −1 were calculated, in a supercell of 60 atoms whose images lie 10.1 Å apart. There, at one mean-value k-point, away from Γ, VASP relaxed 17 defect structures with PBEsol, and then, with r²SCAN, the best at each charge that the defect held. A relaxation stops, often at its first step in the second functional, once it is predicted to gain under 4 meV more in the first or 8 meV in the second, and that gain is counted. One that runs out of steps may have up to 50 meV left. The size correction (after Kumagai and Oba) uses a static permittivity of 36 to 136 by axis. Of three sites it is on the one that is lowest at a charge of −1, by 0.08 and 0.13 eV in PBEsol. Its other charges were started only there, and on another site its levels may differ.", "Aligned by the mean electrostatic potential, HSE06's valence-band top lies 0.44 eV below r²SCAN's, and its conduction-band bottom 0.37 eV above r²SCAN's, whose gap is 3.17 eV with the supercell's settings. These values leave out spin–orbit coupling, which narrows the ground state's gap by 0.10 eV. Unless it is said below, a deep level stays put while those edges move, so its depth changes by that edge's shift.", "The level (+3/−1) takes more than one electron at once, but there the charge +2 lies 0.04 eV higher, +1 lies 0.02 eV higher and 0 lies 0.06 eV higher with its hole self-trapped (and its self-interaction taken out), so near that a negative U isn't shown.", "At a charge of −1, it has 6 O at 1.85 to 2.35 Å, where Zr had 6 O at 2.01 to 2.26 Å. At a charge of +3, it has 5 O at 1.82 to 1.95 Å, where Zr had 6 O at 2.01 to 2.26 Å (of which 1 O is now 2.69 Å away), and lies 0.3 Å off the site.", "At a charge of +1 it or the atoms near it can rearrange, but the best such structure that was found misses being stable by 0.02 eV where it comes nearest: it has 5 O at 1.79 to 1.97 Å, where Zr had 6 O at 2.01 to 2.26 Å (of which 1 O is now 2.70 Å away), and lies 0.3 Å off the site, and one Pb atom has moved 0.7 Å towards the defect's site.", "These energies put the crystal 35 meV per atom above its competing phases of other formulas, so it is taken as level with them, which narrows the chemical potentials' range or fixes them.", "The following capture's numbers are only for information, and aren't settled, since one of its two states is never stable. At a charge of 0 the defect can capture an electron from the conduction-band bottom, which frees 3.50 eV. The atoms then move, by 8.9 amu^½ Å in mass-weighted distance, and give 1.13 eV to phonons, so the emission peaks at 2.37 eV. Of that relaxation, 0.33 eV is the correction for the cell's size, mostly for the ions' polarisation beyond it. The motion and its forces are only those within the cell. By the forces that set off that motion, the phonons' mean energy is 50 meV, and so the Huang–Rhys factor is 23. That makes the band 0.56 eV wide at half its height in the cold, and 0.65 eV at 300 K. The two states' parabolas cross 1.2 eV up, which is the classical barrier to capture without light. Any error in HSE06's gap passes into these energies. This capture is at the level (0/−1), 0.47 eV above the valence-band top and 3.50 eV below the conduction-band bottom. That isn't among the levels above, since the state at a charge of 0 misses being stable by 0.06 eV where it comes nearest. In that state the hole traps itself. It is shared by two O, which close from 2.71 to 2.39 Å and hold 47% and 32% of its orbital.", "With the Fermi level at the valence-band top, the formation energy is 1.48 eV at a charge of 0. By these runs that charge is never stable.", "O₂ is taken as no richer than at 1000 K and 1 bar, and all else is at 0 K. With the Fermi level less than 0.06 eV above the valence-band top, or less than 2.02 eV below the conduction-band bottom, its energy is below zero, so it would form until it had pushed the Fermi level back.", "Another form of this crystal is 4 meV per atom lower, so this one may be unstable to a distortion that this supercell can't hold."]}, "run_times": {"this_property": ["Our DFT code, r²SCAN single point (20 atoms, 32 k-points): 38 s on 4 vCPUs (Intel Xeon).", "Our DFT code, HSE06 single point with band energies (20 atoms, 24 k-points, bands at 3 k-points): 2.1 min on 16 vCPUs (AMD EPYC).", "Our DFT code, r²SCAN single point with band energies (20 atoms, 75 k-points, bands at 4 k-points): 14 s on 16 vCPUs (AMD EPYC).", "Our DFT code, r²SCAN DFPT Γ-point phonons, permittivity and Born charges with their ground state (20 atoms, 32 k-points, further k-points of its own for the field's response): 1.8 min on 16 vCPUs (AMD EPYC).", "Our DFT code, r²SCAN DFPT Γ-point phonons with their ground state (20 atoms, 140 k-points): 4.0 min on 16 vCPUs (AMD EPYC).", "pydefect, finite-size charge corrections, 28 runs: 1 to 3 s each on 4 vCPUs (AMD EPYC), summing to 55 s.", "Its runs, timed or not, include those on the perfect crystal, and any on an element, but not those behind its hull of competing phases."]}}